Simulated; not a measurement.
{"material": "amorphous Al₀.₅Ge₀.₅O₁.₂₇N₀.₃₂ on GaN", "family": "amorphous insulators on GaN and silicon carbide", "design": {"channel": "GaN", "host": "Al", "guest": "Ge", "share": 0.5, "nitrogen": 0.2}, "what": "one cell of amorphous Al₀.₅Ge₀.₅O₁.₂₇N₀.₃₂", "formula": "Al23Ge23N15O58", "method": "Quenched from the melt with the learned potential PET-MAD, which also gave the vibrations, and relaxed with its cell in r²SCAN (our DFT code). The gap with vibrations is from one snapshot, so its difference from the gap at rest is noisy. A gap is at Γ. It passes over one filled level for every 20 anions, and up to as many empty ones that are spread over fewer than ten atoms. The optical permittivity is from r²SCAN in VASP.", "check_against_measurements": {"summary": "Barriers for holes were compared with 18 photoemission values from three groups, mostly of simple oxides on GaN. A change of insulator within one group's values was 0.63 eV off, against 1.03 eV for predicting no change, but among the metal oxides alone it was hardly better than predicting no change. Barriers for electrons failed the same check (1.6 eV off, no better than no change), and oxynitrides, the interface's own dipole and the other properties are unchecked.", "properties": {"barrier for holes": {"bar": "missed, with an error in a change of 0.63 eV, where 0.5 was allowed and predicting no change gives 1.03", "least_change_taken_as_resolved": "0.65 eV"}}, "failed": {"barrier for electrons": "an error in a change of 1.63 eV, against a bar of 0.50 and 1.60 for predicting no change"}}, "known_limit": "Against 12 measured cases on GaN and SiC, ten of this method's conduction edges were within about 0.8 eV, as often high as low. MgO's was about 3 eV too low, and that of an oxide of Al and Ti 1.5 eV too high. So a change in the barrier for electrons between insulators was no better than predicting none.", "caveats": ["By our own rule, a cell is partly crystallised if its cations' strongest Bragg peak is over half a perfect crystal's. Glassy ones have 0.15 to 0.4 of it, and some lie between.", "The hybrid's gaps of these glasses can miss those of real films by about 2 eV either way. Silica's is 9.9 eV against a measured 8.9 (Afanas'ev and Stesmans, 2000), and MgO's barriers on GaN are 2.3 eV for holes and 0.1 for electrons, against a measured 1.2 and 2.8 (Supardan and colleagues, 2019)."], "quench_ps": 14.1, "partly_crystallised": false, "density_g_cm3": 3.478, "optical_permittivity_zz": 2.923, "gap_ev": {"r2scan": 3.242, "hse06": 4.283, "dielectric_dependent_pbe0": 5.909, "dielectric_dependent_pbe0_with_vibrations": 5.757}, "cations": {"Al": {"anions_around": 4.174, "median_bond_angstrom": 1.827}, "Ge": {"anions_around": 4.0, "median_bond_angstrom": 1.769}}, "largest_force_left_ev_angstrom": 0.024, "structure_from_learned_potential": {"lattice_angstrom": [[11.813, 0.0, 0.0], [0.0, 11.813, 0.0], [0.0, 0.0, 11.813]], "sites_fractional": [["O", 0.4311, 0.1529, 0.9547], ["Al", 0.252, 0.8617, 0.0525], ["O", 0.5954, 0.6527, 0.5733], ["O", 0.2164, 0.0751, 0.882], ["Al", 0.1141, 0.7244, 0.8652], ["O", 0.0041, 0.7254, 0.9702], ["Al", 0.8458, 0.7007, 0.4929], ["O", 0.1561, 0.9117, 0.6877], ["O", 0.8799, 0.3346, 0.5833], ["Al", 0.8888, 0.7765, 0.878], ["O", 0.6775, 0.6933, 0.0866], ["O", 0.7868, 0.1269, 0.7341], ["N", 0.4009, 0.9216, 0.828], ["Ge", 0.7799, 0.249, 0.52], ["O", 0.6807, 0.8378, 0.2429], ["O", 0.6594, 0.5113, 0.2265], ["O", 0.1407, 0.4341, 0.196], ["O", 0.0667, 0.2198, 0.6568], ["Ge", 0.0897, 0.3423, 0.7307], ["Ge", 0.1658, 0.1075, 0.3485], ["O", 0.3865, 0.5227, 0.6526], ["O", 0.7231, 0.3246, 0.4058], ["O", 0.3685, 0.6938, 0.496], ["O", 0.4793, 0.5001, 0.4338], ["O", 0.5474, 0.0762, 0.767], ["Al", 0.9266, 0.5846, 0.2892], ["Ge", 0.3806, 0.7346, 0.1995], ["O", 0.7567, 0.4589, 0.7464], ["Al", 0.3677, 0.3672, 0.6654], ["Al", 0.4736, 0.8102, 0.9369], ["O", 0.8785, 0.136, 0.492], ["Ge", 0.9865, 0.2408, 0.9391], ["O", 0.4143, 0.3197, 0.7893], ["Al", 0.6653, 0.6746, 0.2308], ["Ge", 0.4623, 0.5958, 0.5454], ["O", 0.3109, 0.0927, 0.3417], ["N", 0.6821, 0.3058, 0.1751], ["Al", 0.4873, 0.289, 0.9075], ["O", 0.6937, 0.0092, 0.4764], ["Ge", 0.883, 0.0289, 0.7864], ["O", 0.2039, 0.6268, 0.8121], ["N", 0.6889, 0.485, 0.9775], ["O", 0.1302, 0.0684, 0.4956], ["Ge", 0.0077, 0.7617, 0.116], ["O", 0.9848, 0.7538, 0.5428], ["Ge", 0.8689, 0.4656, 0.6512], ["O", 0.3006, 0.0034, 0.0951], ["Al", 0.2058, 0.9444, 0.5505], ["N", 0.4779, 0.3777, 0.0394], ["Al", 0.5653, 0.0034, 0.4132], ["Ge", 0.6142, 0.4214, 0.0942], ["O", 0.1678, 0.6032, 0.5733], ["O", 0.9687, 0.1053, 0.8816], ["O", 0.849, 0.567, 0.5496], ["N", 0.6469, 0.2413, 0.5993], ["Ge", 0.1818, 0.8632, 0.2922], ["Al", 0.4656, 0.9699, 0.6736], ["O", 0.1871, 0.8454, 0.9175], ["O", 0.5317, 0.8533, 0.4488], ["O", 0.8382, 0.9126, 0.8602], ["O", 0.8857, 0.4453, 0.2813], ["O", 0.5078, 0.659, 0.2574], ["Al", 0.2362, 0.5565, 0.6915], ["Ge", 0.8333, 0.8359, 0.2748], ["O", 0.0644, 0.6125, 0.3626], ["N", 0.38, 0.7757, 0.0562], ["O", 0.4077, 0.2936, 0.5441], ["Ge", 0.7411, 0.3836, 0.8743], ["O", 0.5557, 0.9347, 0.0072], ["O", 0.5525, 0.6968, 0.8897], ["Al", 0.0148, 0.8521, 0.6584], ["Ge", 0.651, 0.1831, 0.7432], ["Al", 0.6184, 0.9436, 0.1508], ["N", 0.2571, 0.2463, 0.0959], ["N", 0.8146, 0.6849, 0.3332], ["O", 0.3486, 0.9206, 0.5712], ["O", 0.5722, 0.8697, 0.6802], ["O", 0.4607, 0.1737, 0.1789], ["O", 0.5669, 0.1649, 0.3737], ["Al", 0.4922, 0.028, 0.9015], ["Ge", 0.3892, 0.3062, 0.1413], ["O", 0.2196, 0.4031, 0.6859], ["Al", 0.3785, 0.0209, 0.2287], ["Ge", 0.6064, 0.1794, 0.2227], ["O", 0.789, 0.6749, 0.8692], ["N", 0.3404, 0.8623, 0.2912], ["O", 0.4089, 0.3885, 0.2639], ["Ge", 0.5214, 0.2079, 0.5158], ["O", 0.9996, 0.7646, 0.773], ["N", 0.1776, 0.8276, 0.4446], ["N", 0.6379, 0.2711, 0.8653], ["O", 0.1068, 0.233, 0.3046], ["N", 0.1544, 0.7898, 0.1591], ["O", 0.0084, 0.6155, 0.1662], ["O", 0.5193, 0.9826, 0.2629], ["N", 0.8954, 0.8523, 0.1405], ["Al", 0.3786, 0.8306, 0.4485], ["Al", 0.8284, 0.9751, 0.5066], ["Al", 0.2438, 0.9462, 0.8204], ["Ge", 0.111, 0.6941, 0.4806], ["N", 0.9375, 0.9852, 0.6398], ["O", 0.1017, 0.3097, 0.874], ["O", 0.7661, 0.8107, 0.5527], ["O", 0.1119, 0.9935, 0.2719], ["N", 0.2967, 0.613, 0.2539], ["O", 0.4877, 0.0643, 0.5419], ["O", 0.003, 0.4635, 0.7167], ["Al", 0.005, 0.1184, 0.5755], ["Al", 0.2858, 0.1254, 0.9986], ["O", 0.0147, 0.2397, 0.0845], ["O", 0.8729, 0.3304, 0.9142], ["Al", 0.1473, 0.575, 0.2286], ["Ge", 0.7506, 0.3946, 0.2809], ["Ge", 0.6734, 0.6392, 0.9504], ["Ge", 0.1285, 0.2929, 0.1651], ["Ge", 0.6184, 0.8008, 0.5647], ["Ge", 0.4151, 0.531, 0.3041], ["O", 0.6886, 0.0734, 0.1646], ["O", 0.8911, 0.9105, 0.3884]]}, "structure_after_r2scan": {"lattice_angstrom": [[11.955, -0.022, -0.386], [-0.022, 11.834, -0.026], [-0.386, -0.026, 11.585]], "sites_fractional": [["O", 0.4302, 0.1516, 0.9545], ["Al", 0.25, 0.8614, 0.0493], ["O", 0.593, 0.6533, 0.5917], ["O", 0.218, 0.074, 0.8693], ["Al", 0.1101, 0.7224, 0.861], ["O", 0.0029, 0.7246, 0.9629], ["Al", 0.8448, 0.6905, 0.4939], ["O", 0.1555, 0.9033, 0.6796], ["O", 0.8676, 0.3211, 0.6227], ["Al", 0.8864, 0.7734, 0.8673], ["O", 0.6663, 0.6941, 0.0875], ["O", 0.7763, 0.1156, 0.7266], ["N", 0.3993, 0.9183, 0.8249], ["Ge", 0.7708, 0.2488, 0.5324], ["O", 0.6831, 0.8373, 0.247], ["O", 0.6596, 0.5127, 0.2298], ["O", 0.1446, 0.4346, 0.1905], ["O", 0.0769, 0.23, 0.6409], ["Ge", 0.0913, 0.3475, 0.7276], ["Ge", 0.173, 0.1084, 0.3469], ["O", 0.3859, 0.5218, 0.658], ["O", 0.7273, 0.3452, 0.4242], ["O", 0.3679, 0.6956, 0.4991], ["O", 0.4777, 0.5016, 0.4432], ["O", 0.5433, 0.0762, 0.7719], ["Al", 0.9299, 0.5819, 0.2837], ["Ge", 0.3812, 0.7346, 0.2016], ["O", 0.7547, 0.471, 0.7526], ["Al", 0.3629, 0.3664, 0.657], ["Al", 0.4692, 0.8079, 0.9377], ["O", 0.8732, 0.1448, 0.4886], ["Ge", 0.9856, 0.2467, 0.9344], ["O", 0.4208, 0.3069, 0.7758], ["Al", 0.6647, 0.6739, 0.2337], ["Ge", 0.4609, 0.5981, 0.5554], ["O", 0.3165, 0.0936, 0.3443], ["N", 0.6799, 0.3068, 0.1825], ["Al", 0.4902, 0.284, 0.9039], ["O", 0.6943, 0.0015, 0.4914], ["Ge", 0.8844, 0.0292, 0.7786], ["O", 0.2042, 0.6244, 0.8236], ["N", 0.6864, 0.4872, 0.9796], ["O", 0.1314, 0.0673, 0.4921], ["Ge", 0.0052, 0.7591, 0.1115], ["O", 0.9841, 0.7506, 0.5331], ["Ge", 0.8651, 0.4643, 0.6614], ["O", 0.2997, 0.0037, 0.0919], ["Al", 0.2048, 0.9403, 0.5456], ["N", 0.4782, 0.3755, 0.0347], ["Al", 0.5669, 0.0011, 0.4202], ["Ge", 0.6138, 0.4223, 0.0946], ["O", 0.1724, 0.6149, 0.583], ["O", 0.9691, 0.1119, 0.8744], ["O", 0.8466, 0.5558, 0.5478], ["N", 0.6379, 0.2435, 0.6031], ["Ge", 0.1833, 0.8635, 0.2865], ["Al", 0.4669, 0.967, 0.6754], ["O", 0.1834, 0.8468, 0.91], ["O", 0.5329, 0.8509, 0.4546], ["O", 0.8461, 0.9121, 0.8517], ["O", 0.8866, 0.4434, 0.2816], ["O", 0.5092, 0.6589, 0.2628], ["Al", 0.2414, 0.5586, 0.7016], ["Ge", 0.8363, 0.833, 0.2726], ["O", 0.07, 0.6051, 0.361], ["N", 0.3778, 0.777, 0.056], ["O", 0.3971, 0.2919, 0.5326], ["Ge", 0.7394, 0.3878, 0.877], ["O", 0.5536, 0.9325, 0.0109], ["O", 0.5424, 0.6948, 0.8845], ["Al", 0.0121, 0.8518, 0.6503], ["Ge", 0.648, 0.1794, 0.7472], ["Al", 0.6154, 0.9437, 0.1582], ["N", 0.259, 0.2471, 0.0906], ["N", 0.8196, 0.6815, 0.33], ["O", 0.3479, 0.9212, 0.5704], ["O", 0.5794, 0.8745, 0.6864], ["O", 0.4607, 0.1746, 0.1823], ["O", 0.5777, 0.1661, 0.3801], ["Al", 0.4888, 0.0263, 0.9038], ["Ge", 0.3926, 0.307, 0.1369], ["O", 0.2211, 0.4068, 0.6906], ["Al", 0.3783, 0.0206, 0.231], ["Ge", 0.6068, 0.1809, 0.2274], ["O", 0.7792, 0.6809, 0.8722], ["N", 0.3403, 0.8632, 0.2928], ["O", 0.4173, 0.3903, 0.2619], ["Ge", 0.5123, 0.2085, 0.5132], ["O", 0.9931, 0.7609, 0.7626], ["N", 0.1721, 0.8267, 0.4378], ["N", 0.6418, 0.2696, 0.8708], ["O", 0.1195, 0.2369, 0.3042], ["N", 0.153, 0.7893, 0.1515], ["O", 0.0072, 0.6131, 0.1609], ["O", 0.5186, 0.9812, 0.2668], ["N", 0.8937, 0.8461, 0.1377], ["Al", 0.3832, 0.8308, 0.4513], ["Al", 0.8326, 0.9888, 0.4994], ["Al", 0.2442, 0.9428, 0.8138], ["Ge", 0.1113, 0.6949, 0.4787], ["N", 0.942, 0.9907, 0.6344], ["O", 0.101, 0.3106, 0.8732], ["O", 0.768, 0.7957, 0.5575], ["O", 0.1185, 0.9961, 0.2627], ["N", 0.2987, 0.6126, 0.2506], ["O", 0.4877, 0.063, 0.5392], ["O", 0.0065, 0.4694, 0.7166], ["Al", 0.0095, 0.1228, 0.5687], ["Al", 0.2859, 0.1253, 0.9928], ["O", 0.0186, 0.2378, 0.0825], ["O", 0.8758, 0.3402, 0.9121], ["Al", 0.1488, 0.5742, 0.2264], ["Ge", 0.7519, 0.3976, 0.29], ["Ge", 0.6669, 0.641, 0.9487], ["Ge", 0.1365, 0.2932, 0.1617], ["Ge", 0.6249, 0.7991, 0.5749], ["Ge", 0.4177, 0.5318, 0.3057], ["O", 0.6857, 0.073, 0.1747], ["O", 0.8882, 0.9206, 0.3846]]}, "run_times": ["r²SCAN and HSE06 on the channel's crystal in our DFT code (4 atoms): 11 s on 16 vCPUs (Intel Xeon).", "melt, quench and vibrations of the glass with PET-MAD, 6 runs (119 atoms): 2,036 to 2,453 s each on 4 vCPUs (AMD EPYC).", "r²SCAN relaxation of the glass in our DFT code, 6 runs (119 atoms): 156 to 549 s each on 16 vCPUs (AMD EPYC, Intel Xeon).", "levels of the glass in our DFT code, once with HSE06 and twice with dielectric-dependent PBE0, 6 runs (119 atoms): 254 to 769 s each on 16 vCPUs (AMD EPYC, Intel Xeon).", "melt and quench of the insulator on the channel with PET-MAD, 10 runs (306 atoms): 815 to 2,734 s each on 16 vCPUs (AMD EPYC, Intel Xeon).", "r²SCAN relaxation of the stack in our DFT code, 10 runs (396 atoms): 399 to 2,126 s each on 16 vCPUs (AMD EPYC, Intel Xeon)."]}